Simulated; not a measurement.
{"formula": "Pd25Ge9", "space_group": "P-3", "property": "surface energy and work function", "of": {"face": "(1 0 -1 1)", "terminations": ["3 Pd, with Pd at 0.43 Å beneath it as cut", "Pd, with Pd at 0.15 Å and Pd at 0.38 Å beneath it as cut"]}, "method": {"name": "r²SCAN on a slab", "program": "dft", "known_error": "In our r²SCAN tests, work functions were 0.2 eV too low on average and up to 0.7 (37 faces of 16 crystals), and five elements' mean surface energies within 21% of measurement; compounds' are untested."}, "notes": ["The surface stress is rough: in our test on one face of a metal, it went from 0.8 to 1.9 N/m with the mesh and the thickness.", "The cut breaks 27.2 Pd–Pd (2.67 to 2.97 Å) and 19.6 Pd–Ge (2.45 to 3.11 Å) bonds per nm², for the two new faces together.", "The slab's two sides differ, so its energy and stress are their means, and any pair of numbers is in the order of the terminations.", "The slab is bare and stoichiometric. A learned potential (PET-OMat) chose its cut and starting positions, from which r²SCAN relaxed it, with its middle held. A reconstruction may have been missed, and no other thickness was tried."], "structure": {"cell": {"a": 7.418, "c": 10.612}, "sites": [["Pd", "1a", 0, 0, 0], ["Pd", "2c", 0, 0, 0.2511], ["Pd", "2d", "1/3", "2/3", 0.1061], ["Pd", "2d", "1/3", "2/3", 0.7445], ["Pd", "6g", 0.072, 0.3434, 0.5812], ["Pd", "6g", 0.0704, 0.6924, 0.9307], ["Pd", "6g", 0.0932, 0.4195, 0.3147], ["Ge", "1b", 0, 0, 0.5], ["Ge", "2d", "1/3", "2/3", 0.4812], ["Ge", "6g", 0.0081, 0.665, 0.1777]], "relaxed_in": "r²SCAN", "starting_structure": "a calculated one from the Materials Project", "slab": {"atoms": 68, "thickness_A": 11.0, "surface_cell": {"a": 7.42, "b": 12.95, "gamma": 73.4}}}, "values": {"mean_surface_energy_J_per_m2": 1.45, "work_function_eV": [4.68, 4.69], "mean_tensile_surface_stress_averaged_over_directions_N_per_m": 1.9, "outer_atoms_move_out_from_slab_middle_A": [{"Pd": {"least": -0.33, "greatest": 0.01}}, {"Pd": -0.26}]}, "ground_state": {"method": "r²SCAN", "program": "dft", "energy_above_hull_meV_per_atom": 15, "magnetic_order": "none"}, "notes_on_the_results": {"notes": ["Another cut of this face gives 1.46 J/m², as the mean of its two sides."]}, "run_times": {"this_property": ["The learned potential PET-OMat, first guess at the structure, which DFT may not use (34 atoms): 11 s on 4 vCPUs (Intel Xeon).", "The learned potential PET-OMat, screening and relaxations of candidate slabs, 3 runs (at most 112 atoms): from 59 s (1 face) to 7.6 min (9 faces) on 16 vCPUs, summing to 11 min.", "r²SCAN relaxation in a fixed cell, 7 runs (cell with vacuum): from 34 s (34 atoms, 25 k-points, 5 steps) to 6.9 min (68 atoms, 20 k-points, 5 steps) on 16 vCPUs, summing to 22 min.", "r²SCAN single point, 11 runs: from 44 s (34 atoms, 64 k-points, cell with vacuum) to 9.0 min (68 atoms, 280 k-points) on 16 vCPUs, summing to 43 min.", "Together these used 20 vCPU-hours.", "These runs were for 7 cuts of its faces together."]}}